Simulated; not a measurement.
{"formula": "BaBiO(BO3)", "space_group": "C2/m", "property": "electronic permittivity and Born charges", "method": {"name": "HSE06 perturbation theory, with the ions held, on the structure from r²SCAN", "program": "dft", "known_error": "In our tests of HSE06 on 19 crystals without moments, the electronic permittivity was typically 2% from the measured one, and at worst 35% too low."}, "notes": ["The indices and the reflectance, at normal incidence, hold well below the gap and above the vibrations, and the polarisability is by Clausius and Mossotti's relation. A single permittivity is a mean over directions, and the single index and the reflectance follow from the mean electronic permittivity. The principal indices are listed lowest first, and the birefringence is their spread.", "Tensors have x along a and y in the plane of a and b, and a Born tensor is that of the atom at its site's listed position, with a row for each direction of the field. An element's sites are numbered in the structure's order.", "The structure's stability wasn't tested in HSE06.", "The values leave out spin–orbit coupling.", "The remaining notes are on the crystal's structure and ground state.", "With spin–orbit coupling a gap in r²SCAN is usually too narrow, so it needn't be nearer the real one than the gap without."], "caution": "The crystal's structure or ground state is in some doubt; see the notes after the results.", "structure": {"cell": {"a": 13.175, "b": 5.163, "c": 6.571, "beta": 101.15}, "sites": [["Ba", "4i", 0.1755, 0, 0.2105], ["Bi", "4i", 0.4503, 0, 0.2396], ["B", "4i", 0.11, 0, 0.669], ["O", "4i", 0.0432, 0, 0.8062], ["O", "4i", 0.3431, 0, 0.9738], ["O", "8j", 0.1418, 0.2318, 0.5991]], "relaxed_in": "r²SCAN", "starting_structure": "a calculated one from the Open Quantum Materials Database"}, "values": {"electronic_permittivity": 3.66, "refractive_index": 1.91, "principal_refractive_indices": [1.817, 1.899, 2.02], "birefringence": 0.203, "reflectance_below_the_gap": 0.098, "electronic_polarisability_Å3_per_formula_unit": 12.3, "electronic_permittivity_tensor": [[3.31, 0, -0.04], [0, 4.08, 0], [-0.04, 0, 3.6]], "born_charges_e": [{"site": "Ba", "mean": 2.78, "tensor": [[3.05, 0, -0.02], [0, 2.56, 0], [-0.03, 0, 2.73]]}, {"site": "Bi", "mean": 3.44, "tensor": [[2.43, 0, -0.12], [0, 4.74, 0], [-0.02, 0, 3.15]]}, {"site": "B", "mean": 1.83, "tensor": [[1.13, 0, -0.54], [0, 3.29, 0], [-0.47, 0, 1.07]]}, {"site": "O1", "mean": -2.05, "tensor": [[-1.55, 0, 0.34], [0, -3.17, 0], [0.28, 0, -1.42]]}, {"site": "O2", "mean": -2.02, "tensor": [[-1.94, 0, -0.11], [0, -1.74, 0], [-0.57, 0, -2.39]]}, {"site": "O3", "mean": -1.99, "tensor": [[-1.56, 0.06, 0.23], [0.15, -2.84, -0.11], [0.4, -0.21, -1.57]]}]}, "ground_state": {"method": "r²SCAN", "program": "dft", "energy_above_hull_meV_per_atom": 16, "magnetic_order": "none"}, "notes_on_the_results": {"notes": ["The remaining notes are on the crystal's structure and ground state.", "The crystal lies 16 meV per atom above another structure of this formula, one from the Materials Project in space group Pnma.", "Without spin–orbit coupling, a wide gap in r²SCAN of an oxide of Bi is typically within about 10% of the measured edge of absorption."]}, "run_times": {"this_property": ["HSE06 single point (14 atoms, 15 k-points): 17 s on 16 vCPUs (Intel Xeon).", "HSE06 DFPT permittivity and Born charges with their ground state (14 atoms, 15 k-points, further k-points of its own for the field's response): 60 s on 16 vCPUs (Intel Xeon).", "Together these used 21 vCPU-minutes."]}}